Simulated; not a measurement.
{"formula": "IrTe2", "space_group": "P-3m1", "property": "electron–phonon coupling and superconductivity", "method": {"name": "Harmonic phonons and their coupling to the electrons by linear response in PBEsol, with spin–orbit coupling, and then the isotropic Eliashberg equations, with an assumed μ* of 0.13, the conventional value (arXiv:cond-mat/9604124), which we take at the phonons' root mean square energy", "program": "dft", "known_error": "In our tests on 11 heavy superconductors it gave 0.4 to 3.4 times the measured transition temperatures, and typically 0.8 times."}, "notes": ["The mesh of phonons stands for a supercell 12 Å wide. The electrons' smearing of 0.4 eV, with which the phonons were calculated, can hide a weak charge-density wave. For the sums over the Fermi surface, the phonons and their coupling were interpolated onto a much denser mesh.", "Our own script gets the gap at 0 K, which is Δ and not 2Δ, from the isotropic transition by Mitrović's fit, the coherence length from that gap, and the penetration depth from λ and the plasma energy, as means over directions for a crystal without defects.", "It's in PBEsol since we don't run r²SCAN's linear response with spin–orbit coupling.", "The remaining notes are on the crystal's structure and ground state.", "A real form can lie above another if it is made at high pressure or temperature. DFT can also misrank two forms, as r²SCAN puts rutile above anatase, and hcp Co above bcc."], "caution": "Some of these results are doubtful; see the notes after them.", "structure": {"cell": {"a": 3.942, "c": 5.427}, "sites": [["Ir", "1a", 0, 0, 0], ["Te", "2d", "1/3", "2/3", 0.2519]], "relaxed_in": "r²SCAN+rVV10", "starting_structure": "a calculated one from the Materials Project"}, "values": {"electron_phonon_coupling_lambda": 0.69, "lambda_by_the_element_that_moves": {"Ir": 0.26, "Te": 0.42}, "three_lowest_branches_share_of_lambda_percent": 62, "most_strongly_coupled_share_of_the_zone_that_gives_half_of_lambda_percent": 42, "superconducting_temperature_K": 2.9, "superconducting_temperature_at_other_mu_star_K": {"0.10": 3.9, "0.16": 2.0}, "superconducting_temperature_anisotropic_K": 2.9, "superconducting_temperature_by_mcmillans_formula_K": 3.2, "superconducting_temperature_by_allen_and_dynes_formula_K": 3.3, "superconducting_gap_meV": 0.44, "gap_spread_percent": 31, "london_penetration_depth_nm": 56, "coherence_length_nm": 160, "sommerfeld_coefficient_with_phonon_enhancement_mJ_per_K2_per_mol_of_formula_units": 7.2, "states_of_both_spins_at_fermi_level_per_eV_per_atom": 0.6, "plasma_energy_eV": 4.6, "root_mean_square_fermi_speed_1e6_m_per_s": 0.56, "coupling_weighted_logarithmic_mean_phonon_energy_meV": 11, "coupling_weighted_root_mean_square_phonon_energy_meV": 13, "lambda_times_mean_square_phonon_energy_meV2": 120, "phonon_energy_below_which_half_of_lambda_lies_meV": 10, "highest_phonon_energy_meV": 22}, "measured": ["Measured on IrTe2 (C2/m): Sommerfeld coefficient 0.6 mJ/(K² mol of atoms) (at low temperatures, from the heat capacity, on a polycrystal).", "Measured: plasma energy 4.84 eV (single crystal, in the basal plane, 300 K, reflectance).", "Measured: plasma energy 4.84 eV (roughly, in the basal plane, at 300 K, by optical reflectance, on a single crystal)."], "ground_state": {"method": "r²SCAN+rVV10", "program": "dft", "energy_above_hull_meV_per_atom": 37, "magnetic_order": "none"}, "notes_on_the_results": {"notes": ["The values aren't for the structure given, but for the one to which it relaxes again in PBEsol without dispersion forces or spin–orbit coupling, where its volume is 2.1% smaller.", "The density of states is averaged over much less than 0.1 eV, and a mean over that range differs from it.", "The anisotropic transition temperature is from equations that let the gap vary over the Fermi surface, and follow the density of states away from the Fermi level. At a quarter of that temperature, the middle 90% of the states at the Fermi level have gaps of 0.36 to 0.50 meV, a spread of 31% of their mean.", "With an eighth of the points on the mesh for the Fermi surface, λ comes out within 1%, and the transition within 0.1 K. The full mesh's density of states is within 3% of the converged one. The phonons' own mesh wasn't refined. At q = (0.5, 0, 0) and q = (0.5, 0, 0.5) in the reciprocal axes of the cell that is given, where a distortion would double the primitive cell, the phonons are merely interpolated, so an instability there could be missed.", "The remaining notes are on the crystal's structure and ground state.", "The crystal lies 37 meV per atom above another structure of this formula, one from the Materials Project in space group C2/m."]}, "run_times": {"this_property": ["PBEsol single point (3 atoms, 144 k-points): 5 s on 4 vCPUs (Intel Xeon).", "PBEsol relaxation (3 atoms, 700 k-points, 7 steps): 18 s on 4 vCPUs (Intel Xeon).", "PBEsol relaxation (3 atoms, 3,757 k-points, 5 steps): 7 s on 16 vCPUs (AMD EPYC).", "PBEsol+SOC DFPT electron–phonon coupling with its ground state, Boltzmann resistivity and Eliashberg equations (3 atoms, 486 k-points, 18-point q-mesh, 9,216-point fine k- and q-mesh): 28 min on 60 vCPUs (Intel Xeon).", "Together these used 28 vCPU-hours."]}}